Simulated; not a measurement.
{"formula": "C14H10N2O4W", "space_group": "C2/c", "property": "electric field gradients and quadrupole couplings", "method": {"name": "r²SCAN+rVV10", "program": "dft", "known_error": "In our tests on 74 crystals, 83 quadrupole couplings of various elements lay typically 10% from the measured ones, and within 25% four times in five, though small ones can be far off."}, "notes": ["The gradients are for atoms at rest. Vzz is the tensor's principal value of largest size. A coupling is the size of eQVzz/h, for the isotope's tabulated quadrupole moment Q (Stone, IAEA, INDC(NDS)-0833, 2021). A site's number counts its element's sites in the structure's order.", "Spin–orbit coupling is left out, which can move the gradients at and beside W. In our tests it moved some heavy elements' by next to nothing, and Bi's in Bi₂Se₃ by over half.", "We haven't compared a gradient at W with measurement, so the known error doesn't cover it.", "Our tests had no ²H, and no ¹⁴N in a molecule. Where water or a CH₃, NH₃ or NH₄ group turns, a measured coupling is an average, and can be far smaller.", "The remaining notes are on the crystal's structure and ground state.", "In a crystal of molecules, the gap in r²SCAN+rVV10 was typically 35 to 45% narrower than by G₀W₀ in our tests."], "caution": "Some of these results are doubtful; see the notes after them.", "structure": {"cell": {"a": 7.317, "b": 14.451, "c": 12.819, "beta": 90.48}, "sites": [["N", "8f", 0.1496, 0.2474, 0.3319], ["H", "8f", 0.0757, 0.1951, 0.908], ["H", "8f", 0.0727, 0.4559, 0.4384], ["H", "8f", 0.0839, 0.3263, 0.1479], ["H", "8f", 0.0882, 0.0525, 0.5334], ["H", "8f", 0.1032, 0.3209, 0.6757], ["W", "4e", 0, 0.1305, 0.25], ["C", "8f", 0.0622, 0.3237, 0.3653], ["C", "8f", 0.0702, 0.1876, 0.6032], ["C", "8f", 0.1476, 0.0339, 0.3166], ["C", "8f", 0.1511, 0.3965, 0.4139], ["C", "8f", 0.1615, 0.1086, 0.5706], ["C", "8f", 0.1689, 0.2576, 0.6507], ["C", "8f", 0.182, 0.1285, 0.1319], ["O", "8f", 0.2121, 0.3756, 0.9344], ["O", "8f", 0.2394, 0.0237, 0.8537]], "relaxed_in": "r²SCAN+rVV10", "starting_structure": "a measured one from the Crystallography Open Database"}, "values": {"sites": {"N": {"Vzz_1e21_V_per_m2": -5.96, "asymmetry": 0.14, "Vzz_axis": "at 58° to its shortest bond (to C)", "isotope": "14N", "quadrupole_coupling_size_MHz": 2.94, "highest_NQR_line_MHz": 2.31}, "H1": {"Vzz_1e21_V_per_m2": 2.9, "asymmetry": 0.06, "isotope": "2H", "quadrupole_coupling_size_MHz": 0.201, "highest_NQR_line_MHz": 0.153}, "H2": {"Vzz_1e21_V_per_m2": 2.91, "asymmetry": 0.04, "isotope": "2H", "quadrupole_coupling_size_MHz": 0.201, "highest_NQR_line_MHz": 0.153}, "H3": {"Vzz_1e21_V_per_m2": 2.84, "asymmetry": 0.07, "isotope": "2H", "quadrupole_coupling_size_MHz": 0.196, "highest_NQR_line_MHz": 0.151}, "H4": {"Vzz_1e21_V_per_m2": 2.94, "asymmetry": 0.04, "isotope": "2H", "quadrupole_coupling_size_MHz": 0.203, "highest_NQR_line_MHz": 0.154}, "H5": {"Vzz_1e21_V_per_m2": 2.85, "asymmetry": 0.07, "isotope": "2H", "quadrupole_coupling_size_MHz": 0.197, "highest_NQR_line_MHz": 0.151}, "W": {"Vzz_1e21_V_per_m2": -20.3, "asymmetry": 0.02}, "C1": {"Vzz_1e21_V_per_m2": 2.82, "asymmetry": 0.97}, "C2": {"Vzz_1e21_V_per_m2": 3.03, "asymmetry": 0.06}, "C3": {"Vzz_1e21_V_per_m2": -5.93, "asymmetry": 0.15}, "C4": {"Vzz_1e21_V_per_m2": 3.17, "asymmetry": 0.05}, "C5": {"Vzz_1e21_V_per_m2": 3.84, "asymmetry": 0.08}, "C6": {"Vzz_1e21_V_per_m2": 2.68, "asymmetry": 0.99}, "C7": {"Vzz_1e21_V_per_m2": -6.61, "asymmetry": 0.03}, "O1": {"Vzz_1e21_V_per_m2": -1.3, "asymmetry": 0.21, "isotope": "17O", "quadrupole_coupling_size_MHz": 0.804, "highest_NQR_line_MHz": 0.239}, "O2": {"Vzz_1e21_V_per_m2": -1.18, "asymmetry": 0.68, "isotope": "17O", "quadrupole_coupling_size_MHz": 0.73, "highest_NQR_line_MHz": 0.204}}}, "ground_state": {"method": "r²SCAN+rVV10", "program": "dft", "energy_above_hull_meV_per_atom": 323, "magnetic_order": "none"}, "notes_on_the_results": {"notes": ["Among the atoms of N, Vzz lies along 2 different directions.", "By Löwdin's projections, N's p orbital along the axis of Vzz holds 1.51 electrons, and the two across it 1.20 each on average. These counts move charge from anions to cations, so they compare only between sites with like neighbours, and to about 0.03 electron. In our tests such counts followed large changes of a gradient, but not always those of about 10%.", "Where the asymmetry is near 1, Vzz's sign and axis say little.", "The remaining notes are on the crystal's structure and ground state.", "Its volume ends 7% smaller than in the measured structure from which it began. The calculation leaves out thermal and zero-point expansion."]}, "run_times": {"this_property": ["r²SCAN+rVV10 single point with electric field gradients (62 atoms, 60 k-points): 27 s on 16 vCPUs (Intel Xeon).", "r²SCAN+rVV10 single point (62 atoms, 60 k-points): 51 s on 16 vCPUs (Intel Xeon).", "Together these used 21 vCPU-minutes."]}}